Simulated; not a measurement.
{"formula": "Na2AgSnCl6", "space_group": "R3", "property": "optical response and colour of a metal", "method": {"name": "r²SCAN+rVV10", "program": "dft", "known_error": "In our tests on 21 metals, its reflectance near 633 nm missed the measured one by 4 percentage points in the median, but by 19 to 28 in copper, TiN and AuAl₂, and in an earlier test by 38 in VN."}, "notes": ["The spectrum is that of independent particles, without local fields or spin–orbit coupling. The free electrons' damping isn't calculated, but taken as 0.1 eV. The transitions between bands are smeared by 0.1 eV, and their lifetimes, which would smooth peaks and dips, are left out.", "A reflectance is a flat surface's at normal incidence, and the colour is that of its mirror reflection in daylight. They and ε are means over polarisations. The film is free-standing and has that mean ε, and the sunlight is AM1.5G. The sphere is far smaller than the wavelength, and a value for a range is a mean over photon energy. The dip is the lowest clear local minimum from 390 to 750 nm, and its place is only rough.", "The lowest plasmon is taken as the first energy at which ε₁ rises through zero with an ε₂ under 2, or under 5 if that zero is sharp. The strongest peak of energy loss can lie far higher."], "caution": "The crystal's structure or ground state is in some doubt; see the notes after the results.", "structure": {"cell": {"a": 6.821, "c": 18.495}, "sites": [["Na", "3a", 0, 0, 0], ["Na", "3a", 0, 0, 0.4951], ["Ag", "3a", 0, 0, 0.1956], ["Sn", "3a", 0, 0, 0.6919], ["Cl", "9b", 0.0403, 0.352, 0.2696], ["Cl", "9b", 0.0422, 0.702, 0.7695]], "relaxed_in": "r²SCAN+rVV10", "starting_structure": "a calculated one from the Alexandria database"}, "values": {"unscreened_plasma_energy_of_free_electrons_eV": 1.62, "least_unscreened_plasma_energy_over_polarisations_eV": 1.43, "polarisation_of_plasmon_and_onset": "along c", "lowest_plasmon_eV": 0.93, "interband_onset_eV": 1.54, "width_of_clear_window_above_plasmon_eV": 0.6, "reflectance_percent": {"450 nm": 11, "550 nm": 6, "633 nm": 11, "650 nm": 16}, "permittivity_at_633_nm": {"ε1": 1.1, "ε2": 1.9}, "dip_in_reflectance": {"wavelength_nm": 600, "reflectance_percent": 3}, "interband_ε2": {"0.5 eV": 0.0, "0.75 eV": 0.0, "1 eV": 0.0, "1.25 eV": 0.0, "1.5 eV": 0.35, "2 eV": 1.2, "3 eV": 0.41, "5 eV": 1.0}, "colour_CIELAB": {"L*": 30, "a*": 7, "b*": -16, "C*": 17}, "sunlight_absorbed_by_an_opaque_piece_percent": 86, "daylight_through_a_10_nm_film_percent": 95, "width_of_hyperbolic_range_eV": 0.15, "absorption_of_a_small_sphere_in_water_um2_per_um3": {"400 to 700 nm": 4.2, "700 to 1350 nm": 2.1}, "mean_interband_ε2_from_800_to_2500_nm": 0.04}, "ground_state": {"method": "r²SCAN+rVV10", "program": "dft", "energy_above_hull_meV_per_atom": 67, "magnetic_order": "none"}, "notes_on_the_results": {"notes": ["The free electrons' plasma energy is 1.62 eV (1.4 across c and 2.0 along c). The plasmon is given for light polarised along c, where the crystal conducts best. With the transitions between bands, the lowest plasmon lies at 0.93 eV, where that polarisation's ε₁ rises through zero and ε₂, with the free electrons' part, is 0.47. By axis, the lowest plasmons are: 0.68 eV across c and 0.93 eV along c.", "Up to 8 eV, the mean ε₂ of the transitions between bands has 5 peaks, of which the lowest in energy and the most prominent are 3.9 at 1.8 eV, 2.6 at 3.3 eV, 1.8 at 4.6 eV and 3.1 at 7.5 eV. For light polarised along c, the ε₂ of the transitions between bands first reaches 1 at 1.54 eV. It stays under 1 from the plasmon up to 1.54 eV, which is a clear window of 0.60 eV.", "At 633 nm, depending on the polarisation, it reflects 14% across c and 5% along c, a contrast of 9 points.", "Between 0.5 and 5 eV, a small sphere of it in water absorbs with its most prominent peak at 0.51 eV, where its cross-section for each volume is 25 μm² per μm³ and ε is −3.3 + 1.5i for the polarisation that absorbs most. The sphere's plasmon needs ε₁ near −3.5 and a small ε₂.", "From 0.73 eV to 0.88 eV the crystal is hyperbolic: ε₁ is negative for one polarisation and positive for another, and in both larger in size than ε₂. The loss matters least at 0.78 eV, where ε is 1.1 + 0.42i across c and −1.9 + 0.79i along c. Its lower end is set by the positive ε₁, and just beyond it ε is 0.46 + 0.53i across c. Its upper end is set by the negative ε₁, and just beyond it ε is −0.44 + 0.53i along c.", "The remaining notes are on the crystal's structure and ground state.", "In our runs, under 1% of the halogen-rich crystals that began from a measured structure were metals without moments. So the real crystal may distort, split its valences or take moments, and have a gap, though HSE06 seldom opened one in such a metal's own structure."]}, "run_times": {"this_property": ["r²SCAN+rVV10 single point with independent-particle optics (10 atoms, 320 k-points, 116 bands, k·p interpolation between the k-points): 43 s on 16 vCPUs (Intel Xeon)."]}}